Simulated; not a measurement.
{"formula": "IrSbS", "space_group": "P2_13", "property": "lattice thermal conductivity", "of": {"temperature_K": 300}, "method": {"name": "the phonons' Boltzmann equation with three-phonon, four-phonon and isotope scattering, and wave-like tunnelling between branches, on forces from r²SCAN", "program": "The DFT code, phono3py 4.13 and FourPhonon 1.3, with our own scripts for the force constants", "known_error": "In our test of r²SCAN near 300 K on 44 crystals that are bonded in three dimensions, it lay typically 13% above single crystals' measured values and 50% above polycrystals', and one in ten was off by a factor of 2."}, "notes": ["The crystal is taken as perfectly ordered, and any mixing of its elements on one kind of site, as in a solid solution, would usually lower the conductivity, and greatly if their masses differ widely.", "The conductivity is a mean over directions, for the perfect lattice as it is at 0 K, whether or not that survives to this temperature.", "The force constants were fitted to the forces in 90 randomly displaced supercells, with Born charges found by perturbation theory with r²SCAN.", "The strongest bonds set the cubic forces' share, which says little of a loosely held atom.", "The carriers' medians are weighted by the heat that each mode carries, and that of the free path needn't be the product of the other two. These medians follow whichever modes still carry the heat, so more scattering can raise them.", "Branches are counted from the lowest at each wavevector.", "The phonons' mesh has 729 wavevectors, and a listed mode's share of the heat is that of all its equivalent wavevectors together. The modes nearest Γ also stand for the longer waves that the mesh misses, so their shares, and those of the lowest frequencies, depend on the mesh.", "The grains' walls are taken to scatter every phonon.", "Wavevectors q are in the reciprocal axes of the conventional cell.", "The values leave out spin–orbit coupling.", "The remaining notes are on the crystal's structure and ground state.", "The gap in r²SCAN is typically 20 to 30% too narrow, by our tests.", "With spin–orbit coupling a gap in r²SCAN is usually too narrow, so it needn't be nearer the real one than the gap without."], "values": {"conductivity_W_per_m_K": 23, "isotopically_pure_conductivity_W_per_m_K": 23, "conductivity_in_100_nm_grains_W_per_m_K": 9.2, "frequency_below_which_heat_is_carried_in_100_nm_grains_cm-1": {"50%": 81, "90%": 125}, "percent_of_heat_by_the_lowest_three_branches_in_100_nm_grains": 68, "lattice_thermal_diffusivity_mm2_per_s": 11, "isochoric_heat_capacity_MJ_per_m3_K": 2.01, "heat_carriers": {"median_free_path_nm": 140, "median_speed_km_per_s": 2.7, "median_lifetime_ps": 48, "percent_of_heat_capacity_that_carries_half_the_heat": 1.6}, "frequency_below_which_heat_is_carried_cm-1": {"50%": 65, "90%": 115}, "percent_of_heat_by_frequency_cm-1": {"0 to 20": 4, "20 to 40": 20, "40 to 60": 20, "60 to 80": 23, "80 to 100": 18, "100 to 120": 6, "120 to 140": 5, "over 140": 2}, "percent_of_heat_by_branch": {"1": 31, "2": 25, "3": 27, "4": 5, "5": 3, "6": 1, "7 to 36": 9}, "modes_that_carry_the_most_heat": [{"branch": 3, "at": "q = (1/9, 0, 0)", "equivalent_wavevectors": 6, "frequency_cm-1": 34, "speed_km_per_s": 5.4, "lifetime_ps": 200, "percent_of_heat": 7.2}, {"branch": 3, "at": "q = (1/9, 1/9, 0)", "equivalent_wavevectors": 12, "frequency_cm-1": 44, "speed_km_per_s": 4.8, "lifetime_ps": 99, "percent_of_heat": 4.9}, {"branch": 3, "at": "q = (2/9, 1/9, 1/9)", "equivalent_wavevectors": 24, "frequency_cm-1": 73, "speed_km_per_s": 4.1, "lifetime_ps": 50, "percent_of_heat": 2.7}, {"branch": 3, "at": "q = (1/9, 1/9, 1/9)", "equivalent_wavevectors": 8, "frequency_cm-1": 52, "speed_km_per_s": 4.6, "lifetime_ps": 93, "percent_of_heat": 2.5}, {"branch": 2, "at": "q = (1/9, 1/9, 0)", "equivalent_wavevectors": 12, "frequency_cm-1": 29, "speed_km_per_s": 3.3, "lifetime_ps": 100, "percent_of_heat": 2.4}, {"branch": 2, "at": "q = (1/9, 0, 0)", "equivalent_wavevectors": 6, "frequency_cm-1": 17, "speed_km_per_s": 2.8, "lifetime_ps": 220, "percent_of_heat": 2.2}, {"branch": 1, "at": "q = (1/9, 0, 0)", "equivalent_wavevectors": 6, "frequency_cm-1": 17, "speed_km_per_s": 2.8, "lifetime_ps": 220, "percent_of_heat": 2.1}, {"branch": 1, "at": "q = (2/9, 1/9, 0)", "equivalent_wavevectors": 12, "frequency_cm-1": 38, "speed_km_per_s": 2.8, "lifetime_ps": 140, "percent_of_heat": 1.7}], "heat_capacity_weighted_anharmonic_linewidth_percent_of_frequency": 0.24, "cubic_forces_at_classical_thermal_displacements_percent_of_harmonic": 11, "four_phonon_percent_of_heat_carrying_phonons_scattering": 3, "tunnelling_percent_of_conductivity": 0}, "structure": {"cell": {"a": 6.073}, "sites": [["Ir", "4a", 0.0119, 0.0119, 0.0119], ["Sb", "4a", 0.3779, 0.3779, 0.3779], ["S", "4a", 0.6164, 0.6164, 0.6164]], "relaxed_in": "r²SCAN", "starting_structure": "a calculated one from the Materials Project"}, "ground_state": {"method": "r²SCAN", "program": "dft", "energy_above_hull_meV_per_atom": 0, "magnetic_order": "none"}, "notes_on_the_results": {"notes": ["The conductivity would be 3% higher without four-phonon scattering, and unchanged in the relaxation-time approximation.", "Our own correction for the longest sound waves, which phono3py's mesh samples poorly, gives 10% of the conductivity.", "By the fitted force constants, the lowest optical mode at Γ is 110 cm⁻¹, with 48% of its kinetic energy on Ir and 47% on Sb; and the lowest mode of the waves that double the cell, at X, is 72 cm⁻¹, moving the atoms mostly across the wavevector, with 56% of its kinetic energy on Ir and 37% on Sb.", "A separate calculation of its harmonic spectrum, by frozen waves, found no imaginary mode at its own wavevectors."]}, "run_times": {"this_property": ["Drawing of randomly displaced supercells: 2 s on 4 vCPUs (Intel Xeon).", "r²SCAN single point, 74 runs: from 9 s (60 atoms, 4 k-points) to 37 s (60 atoms, 18 k-points) on 16 vCPUs (AMD EPYC), summing to 20 min.", "r²SCAN single point, 20 runs: from 20 s (36 atoms, 2×2×2 k-mesh) to 31 s (48 atoms, 6 k-points) on 4 vCPUs (AMD EPYC), summing to 8.9 min.", "r²SCAN DFPT permittivity and Born charges with their ground state (12 atoms, 5×5×5 k-mesh, further k-points of its own for the field's response): 15 s on 16 vCPUs (AMD EPYC).", "phono3py and FourPhonon, phonon Boltzmann transport with three-phonon scattering and randomly sampled four-phonon processes, after a fit of force constants to given forces (12 atoms, 729 three-phonon q-points): 74 s on 16 vCPUs (AMD EPYC).", "Together these used 6.2 vCPU-hours."]}}